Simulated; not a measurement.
{"formula": "Rb2CO3", "space_group": "P2_1/c", "property": "relaxed structure and ground state", "method": {"name": "rev-vdW-DF2", "program": "VASP 6.6.1", "in_general": "The crystal is relaxed with density functional theory in VASP, a plane-wave PAW code, using rev-vdW-DF2, a nonlocal van der Waals functional, with spin. DFT starts from a learned potential's guess (PET-MAD or PET-OMat) where that lies near the starting structure, and from the starting structure too where the guess goes far. A few collinear magnetic orders are tried wherever a moment survives, and the relaxation keeps the starting symmetry unless such an order lowers it. All this is at 0 K, for perfectly ordered crystals, without zero-point energy, spin–orbit coupling or a Hubbard U. VASP gives the energies, forces and stresses, and our own optimiser moves the atoms and the cell, with the stress corrected for the finite cutoff."}, "values": {"volume_Å3_per_atom": 17.69, "density_g_per_cm3": 3.61, "formation_energy_eV_per_atom": -1.859, "band_gap_eV": 3.57, "least_direct_gap_eV": 3.57, "magnetic_order": "none"}, "structure": {"cell": {"a": 5.887, "b": 10.153, "c": 7.189, "beta": 98.95}, "sites": [["Rb", "4e", 0.2356, 0.2321, 0.4703], ["Rb", "4e", 0.2595, 0.582, 0.2973], ["C", "4e", 0.254, 0.5826, 0.7468], ["O", "4e", 0.0942, 0.6342, 0.83], ["O", "4e", 0.2359, 0.0387, 0.1866], ["O", "4e", 0.4325, 0.652, 0.7202]], "relaxed_in": "rev-vdW-DF2", "starting_structure": "a measured one from the Crystallography Open Database", "before_relaxation": {"space_group": "P2_1/c", "cell": {"a": 5.875, "b": 10.129, "c": 7.307, "beta": 97.29}, "sites": [["Rb", "4e", 0.2386, 0.2344, 0.4765], ["Rb", "4e", 0.2568, 0.5824, 0.2965], ["C", "4e", 0.2623, 0.5824, 0.7557], ["O", "4e", 0.1015, 0.6343, 0.8344], ["O", "4e", 0.2449, 0.0373, 0.1994], ["O", "4e", 0.4406, 0.6501, 0.7333]]}}, "measured": ["Measured at an unlisted temperature: a = 5.875 Å, b = 10.129 Å, c = 7.307 Å and β = 97.29° (Chemistry - A European Journal 11, 1119, 2005; COD 1536449). The relaxed volume is 1.6% smaller. In the measured cell, the relaxed fractional coordinates put every atom within 0.11 Å of its measured place."], "notes_on_the_results": {"notes": ["Relaxed Rb₂CO₃: space group P2_1/c, 24 atoms in the primitive cell, 17.69 Å³ per atom, 3.61 g/cm³", "Neighbours: Rb1 has 6 O at 2.77 to 3.00 Å [RbO₆ octahedron, angles 82 to 107°]. Rb2 has 9 O at 2.97 to 3.39 Å. C has 3 O at 1.30 Å. O1 has 1 C at 1.30 Å and 5 Rb at 2.77 to 3.39 Å. O2 has 1 C at 1.30 Å and 5 Rb at 2.80 to 3.08 Å. O3 has 1 C at 1.30 Å and 5 Rb at 2.81 to 3.13 Å. The shortest Rb–C distance is 3.24 Å and Rb–Rb 3.57 Å.", "DFT ends in this structure both from the starting structure and from a learned potential's guess.", "Formation energy: −1.859 eV per atom, from bcc Rb (space group Im-3m), graphite (space group P6_3/mmc) and O₂ molecules.", "Magnetism: no moments survive from a start with parallel spins.", "Band gap (rev-vdW-DF2): 3.57 eV, direct, at Γ. The valence bands are as high at the zone-boundary point k = (0, 0, 0.5), to within 0.01 eV. Here k is in the reciprocal axes of the conventional cell."]}, "run_times": {"this_calculation": ["VASP, rev-vdW-DF2 single point, 3 runs (24 atoms): from 2.1 min (12 k-points, spin-polarised, light settings) to 3.4 min (48 k-points) on 32 vCPUs (Intel Xeon), summing to 8.9 min.", "The learned potential PET-OMat, finite-difference Hessian to precondition DFT's relaxation, 2 runs (24 atoms): 10 s each on 4 vCPUs (Intel Xeon).", "VASP, rev-vdW-DF2 relaxation, 2 runs (24 atoms): 6.7 min (12 k-points, 6 steps) and 8.7 min (8 k-points, 7 steps) on 32 vCPUs.", "VASP, rev-vdW-DF2 single point with band energies (24 atoms, 24 k-points, bands at 102 k-points): 9.0 min on 32 vCPUs (AMD EPYC).", "Together these used 18 vCPU-hours."]}}